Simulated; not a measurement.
{"conductor": "Cu (fcc)", "boundary": "Σ9 (111)/(-1-15)[1-10] asymmetric tilt boundary", "disorientation_deg": 38.9, "guest": "Ru", "series": ["The resistance that guests add to the Σ9 (111)/(-1-15)[1-10] asymmetric tilt boundary of Cu (fcc)", "The resistance that Ru adds to conductors' grain boundaries"], "method": "Landauer transmission at zero bias between two semi-infinite perfect crystals, from plane-wave PAW DFT in our DFT code, in r²SCAN, PBEsol and LAK (the meta-GGA of Lebeda, Aschebrock and Kümmel), all on one structure. The junction's potential comes from a slab of 158 atoms, with about 15 Å or more of each crystal, k-points that span 38 Å or more, a Gaussian smearing of 0.1 eV and no search for lower electronic states. Each crystal's potential comes from a bulk run of its own. The plane waves fade out smoothly around 450 eV in r²SCAN, 360 eV in PBEsol and 570 eV in LAK. The conductance per area, G, is averaged over the electrons' energies at 300 K, with the atoms at rest, and is summed over 896 inequivalent k-points in r²SCAN, which the program refined. With G₁ and G₂ the perfect crystals' ballistic conductances, the specific resistance is 1/G − (1/G₁ + 1/G₂)/2, a formula that takes the arriving electrons' directions to be randomised. 1 fΩ m² is 10⁻¹⁵ Ω m². Those sizes and methods are of the cell with 3.01 guests per nm². The clean boundary has the same cutoffs, in its own repeat.", "structure_found_by": "The clean boundary is flat, ordered and at 0 K. 11,649 trials on interatomic potentials, ranked by the learned potential PET-MAD, proposed its forms. r²SCAN relaxed the best in a periodic bicrystal, whose boundaries are about 13 Å apart, and this is the lowest that ended soundly, or the simplest that ties with it. It was then set between two perfect crystals at r²SCAN's lattice, which were held at the offset of that bicrystal's grains, and r²SCAN relaxed the 25 Å between them again, in a slab with about 7 Å or more of each. At 1.0 guests per nm², a learned potential proposed the guest's sites, r²SCAN relaxed 7 of them, and the lowest sound one was taken. Each denser cell starts from that site in a smaller repeat, with no new search, so it needn't be the lowest form at its coverage, and whether it would form wasn't calculated. Every cell was relaxed as a bicrystal with guests at one of its two boundaries, whose grains could part and slide, and then between perfect crystals as the clean one was. The guests are an ordered array, and not a random one. The dilute guest had no moment over 0.1 μB, so no cell has spin.", "tests": "On 15 ordered grain boundaries in 11 conductors, 25 Å of each crystal in the slab changed the resistance by at most 0.5%. Relaxing a region about 10 Å thicker around each of those boundaries changed its resistance by at most 2%. As a second code, SIESTA with TBtrans repeated 200 of our smaller ordered boundaries in PBEsol, on the same structures and by the same formula. Of those, 95 had a guest, and 183 were drawn at random. It gave no result on 2 more. Our DFT code's whole resistance differed from SIESTA's by a median 1.3%, and by at most 20%. In seven null tests, in which the guest was the host's own atom in a shaken supercell, the resistance came within 1.5% of the clean boundary's, and our margin for a real change is twice that. Without the refined run, what the guests add in the main method moved by a median 0.2% of the clean boundary's resistance, and by at most 3%, in 51 cells of 19 cases. A null test at copper's coherent twin was then 3.6% off, so without that run the margin is 7% at a boundary that reflects under a tenth.", "lab_check": "We found no usable measurement of what a known amount of an impurity adds to a boundary's resistance. On elemental metals' clean boundaries this method missed its lab check, as in earlier studies, since real polycrystals resisted up to several times as much.", "doubts": ["Some of these results are doubtful; see the notes after them."], "the_dilute_site": {"about": "In r²SCAN, PBEsol and RPBE, on r²SCAN's structures, scaled to each method's lattice, at a fixed length and at 0 K. A negative energy favours the boundary over the guest's lowest site in the bulk. In 20 tests, twice the area moved such an energy by about 0.04 eV on average (3 to 6% of the mean size), and by 0.2 eV at most. The lab check above isn't of these energies.", "sort": "in place of Cu", "distance_from_the_boundary's_plane_A": 1.1, "segregation_energy_eV": {"r²SCAN": -0.15, "PBEsol": -0.15, "RPBE": -0.07}}, "by_coverage": [{"guests_per_nm2": 1.0, "guests'_spacing_along_their_rows_and_between_those_A": [7.6, 13.2], "doubts": ["Some of these results are doubtful; see the notes after them."], "results": {"r²SCAN": {"specific_resistance_fOhm_m2": 0.277, "conductance_per_fOhm_m2": 0.8561, "perfect_crystal's_ballistic_conductance_per_fOhm_m2": {"lower grain": 1.12, "upper grain": 1.13}, "percent_of_channels_reflected": {"lower grain": 23.3, "upper grain": 24.2}, "percent_that_must_reflect_for_want_of_a_channel_at_the_same_wavevector_of_this_cell": {"lower grain": 4.0, "upper grain": 5.0}, "program's_estimate_of_the_k_sum's_error_in_the_conductance_percent": 0.4}, "PBEsol": {"specific_resistance_fOhm_m2": 0.278, "conductance_per_fOhm_m2": 0.8561, "perfect_crystal's_ballistic_conductance_per_fOhm_m2": {"lower grain": 1.11, "upper grain": 1.13}, "percent_of_channels_reflected": {"lower grain": 23.2, "upper grain": 24.4}, "percent_that_must_reflect_for_want_of_a_channel_at_the_same_wavevector_of_this_cell": {"lower grain": 4.0, "upper grain": 6.0}, "program's_estimate_of_the_k_sum's_error_in_the_conductance_percent": 0.4}, "LAK": {"specific_resistance_fOhm_m2": 0.279, "conductance_per_fOhm_m2": 0.8535, "perfect_crystal's_ballistic_conductance_per_fOhm_m2": {"lower grain": 1.12, "upper grain": 1.13}, "percent_of_channels_reflected": {"lower grain": 23.5, "upper grain": 24.2}, "percent_that_must_reflect_for_want_of_a_channel_at_the_same_wavevector_of_this_cell": {"lower grain": 4.0, "upper grain": 5.0}, "program's_estimate_of_the_k_sum's_error_in_the_conductance_percent": 0.4}}, "clean_boundary's_specific_resistance_fOhm_m2": {"r²SCAN": 0.143, "PBEsol": 0.144, "LAK": 0.146}, "added_resistance_fOhm_m2": {"r²SCAN": 0.135, "PBEsol": 0.134, "LAK": 0.134}, "added_as_percent_of_the_clean": {"r²SCAN": 94, "PBEsol": 93, "LAK": 92}, "agreement": "All 3 methods with a value have it raise the resistance, by 92% to 94%.", "in_r²SCAN": {"guest's_neighbours_within_1.25_times_its_shortest_bonds_A": {"Cu": [2.54, 2.54, 2.56, 2.56, 2.6, 2.61, 2.66, 2.66, 2.74, 2.74, 2.79, 2.79, 2.84]}, "widening_over_the_clean_boundary_A": 0.02, "grains'_slide_from_the_start_A": 0.03, "largest_change_in_a_distance_under_3.5_A_from_the_start_A": 0.04, "guest's_Bader_charge_e": -0.23}, "notes_on_the_results": {"doubts": ["In r²SCAN and PBEsol and LAK this cell or the clean one lacks the second, refined self-consistent run, so their difference is less sure."]}}, {"guests_per_nm2": 3.01, "guests'_spacing_along_their_rows_and_between_those_A": [2.5, 13.1], "doubts": ["Some of these results are doubtful; see the notes after them."], "results": {"r²SCAN": {"specific_resistance_fOhm_m2": 0.339, "conductance_per_fOhm_m2": 0.8131, "perfect_crystal's_ballistic_conductance_per_fOhm_m2": {"lower grain": 1.12, "upper grain": 1.13}, "percent_of_channels_reflected": {"lower grain": 27.1, "upper grain": 28.0}, "percent_that_must_reflect_for_want_of_a_channel_at_the_same_wavevector_of_this_cell": {"lower grain": 4.0, "upper grain": 6.0}, "program's_estimate_of_the_k_sum's_error_in_the_conductance_percent": 0.3}, "PBEsol": {"specific_resistance_fOhm_m2": 0.338, "conductance_per_fOhm_m2": 0.8139, "perfect_crystal's_ballistic_conductance_per_fOhm_m2": {"lower grain": 1.11, "upper grain": 1.13}, "percent_of_channels_reflected": {"lower grain": 26.9, "upper grain": 28.1}, "percent_that_must_reflect_for_want_of_a_channel_at_the_same_wavevector_of_this_cell": {"lower grain": 4.0, "upper grain": 6.0}, "program's_estimate_of_the_k_sum's_error_in_the_conductance_percent": 0.3}, "LAK": {"specific_resistance_fOhm_m2": 0.34, "conductance_per_fOhm_m2": 0.8114, "perfect_crystal's_ballistic_conductance_per_fOhm_m2": {"lower grain": 1.11, "upper grain": 1.13}, "percent_of_channels_reflected": {"lower grain": 27.2, "upper grain": 28.0}, "percent_that_must_reflect_for_want_of_a_channel_at_the_same_wavevector_of_this_cell": {"lower grain": 4.0, "upper grain": 5.0}, "program's_estimate_of_the_k_sum's_error_in_the_conductance_percent": 0.2}}, "clean_boundary's_specific_resistance_fOhm_m2": {"r²SCAN": 0.143, "PBEsol": 0.144, "LAK": 0.146}, "added_resistance_fOhm_m2": {"r²SCAN": 0.196, "PBEsol": 0.194, "LAK": 0.195}, "added_as_percent_of_the_clean": {"r²SCAN": 138, "PBEsol": 135, "LAK": 133}, "agreement": "All 3 methods with a value have it raise the resistance, by 133% to 138%.", "in_r²SCAN": {"guest's_neighbours_within_1.25_times_its_shortest_bonds_A": {"Ru": [2.53, 2.53], "Cu": [2.62, 2.62, 2.65, 2.65, 2.7, 2.7, 2.77, 2.77, 2.79, 2.79, 2.93, 3.06]}, "widening_over_the_clean_boundary_A": 0.08, "grains'_slide_from_the_start_A": 0.18, "largest_change_in_a_distance_under_3.5_A_from_the_start_A": 0.19, "guest's_Bader_charge_e": -0.14}, "notes_on_the_results": {"doubts": ["In r²SCAN and PBEsol and LAK this cell or the clean one lacks the second, refined self-consistent run, so their difference is less sure."]}}], "the_boundary": {"about": "In r²SCAN, for the clean boundary in the periodic bicrystal. A bond joins atoms within 3.05 Å. An atom is disturbed if its neighbours lie, as a root mean square, over a tenth of the shortest bond from their places in either grain. The grains are distorted even in their middles, so the bicrystal's two boundaries interact. ", "lattice_constants_A": [3.576, 3.576, 3.576], "energy_J_m2": 0.731, "excess_volume_A3_per_A2": 0.14, "repeat's_area_A2": 33.2, "the_boundary's_plane_is": "no mirror or glide plane", "disturbed_atoms_per_nm2": 48.2, "net_bonds_missing_per_nm2": 6.0, "shortest_distances_A": {"bicrystal": {"Cu–Cu": 2.4}, "bulk": {"Cu–Cu": 2.53}}}, "structure_at_3.01_guests_per_nm2": {"guest's_place_among_the_atoms_between_counted_from_0": 35, "repeat_in_the_plane_A": [[2.5284, 0.0, 0.0], [0.0, 13.1378, 0.0]], "lower_crystal": {"fills_the_heights_below_A": -0.335, "vectors_A": [[-2.5284, 0.0, 0.0], [1.2642, -2.1896, 0.0], [1.2642, -0.7299, 2.0644]], "atoms_A": [["Cu", 0.635, 2.548, 4.826]]}, "atoms_between_A": [["Cu", 0.635, 4.007, 0.698], ["Cu", 1.899, 1.821, 0.693], ["Cu", 0.635, 12.769, 0.691], ["Cu", 1.899, 10.579, 0.691], ["Cu", 0.635, 8.389, 0.691], ["Cu", 1.899, 6.196, 0.694], ["Cu", 1.899, 3.286, 2.769], ["Cu", 0.635, 1.102, 2.752], ["Cu", 1.899, 12.049, 2.752], ["Cu", 0.635, 9.86, 2.753], ["Cu", 1.899, 7.666, 2.749], ["Cu", 0.635, 5.471, 2.762], ["Cu", 0.635, 2.558, 4.84], ["Cu", 1.899, 0.382, 4.805], ["Cu", 0.635, 11.324, 4.815], ["Cu", 1.899, 9.13, 4.809], ["Cu", 0.635, 6.939, 4.804], ["Cu", 1.899, 4.739, 4.839], ["Cu", 0.635, 8.402, 6.87], ["Cu", 1.899, 6.216, 6.854], ["Cu", 1.899, 10.584, 6.872], ["Cu", 0.635, 12.807, 6.847], ["Cu", 1.899, 1.841, 6.918], ["Cu", 0.635, 4.003, 6.934], ["Cu", 0.635, 5.517, 8.88], ["Cu", 1.899, 12.075, 8.844], ["Cu", 1.9, 7.697, 8.935], ["Cu", 0.635, 9.829, 8.961], ["Cu", 0.635, 1.127, 8.98], ["Cu", 1.899, 3.259, 9.074], ["Cu", 0.635, 11.37, 10.821], ["Cu", 1.9, 4.861, 10.886], ["Cu", 0.635, 7.062, 10.965], ["Cu", 1.899, 0.378, 10.975], ["Cu", 1.9, 9.273, 11.239], ["Ru", 0.635, 2.65, 11.48], ["Cu", 0.635, 5.382, 12.861], ["Cu", 1.9, 11.69, 12.838], ["Cu", 1.9, 7.603, 13.06], ["Cu", 1.9, 1.065, 13.27], ["Cu", 0.635, 9.738, 13.702], ["Cu", 1.9, 3.459, 13.804], ["Cu", 0.635, 12.526, 14.725], ["Cu", 1.9, 5.909, 14.857], ["Cu", 0.636, 1.795, 15.326], ["Cu", 1.9, 8.317, 15.391], ["Cu", 1.9, 10.726, 15.877], ["Cu", 0.635, 4.146, 16.004], ["Cu", 1.9, 0.081, 16.731], ["Cu", 0.635, 6.652, 16.824], ["Cu", 0.635, 9.094, 17.412], ["Cu", 1.9, 2.489, 17.41], ["Cu", 0.635, 11.49, 18.02], ["Cu", 1.9, 4.915, 18.09], ["Cu", 1.9, 7.392, 18.827], ["Cu", 0.635, 0.792, 18.784], ["Cu", 1.9, 9.821, 19.469], ["Cu", 0.635, 3.227, 19.47], ["Cu", 1.9, 12.228, 20.129], ["Cu", 0.635, 5.667, 20.153], ["Cu", 1.9, 1.528, 20.841], ["Cu", 0.635, 8.117, 20.861], ["Cu", 1.9, 3.967, 21.527], ["Cu", 0.635, 10.543, 21.533], ["Cu", 1.9, 6.403, 22.218], ["Cu", 0.635, 12.969, 22.208], ["Cu", 1.9, 8.841, 22.912], ["Cu", 0.635, 2.266, 22.902], ["Cu", 1.9, 11.276, 23.591], ["Cu", 0.635, 4.702, 23.588], ["Cu", 1.9, 0.569, 24.278], ["Cu", 0.635, 7.137, 24.281]], "upper_crystal": {"fills_the_heights_above_A": 24.62, "vectors_A": [[2.5284, 0.0, 0.0], [1.2642, 6.5689, 0.0], [0.0, 2.4329, 0.6881]], "atoms_A": [["Cu", 1.9, 4.95, 18.083]]}}, "notes_on_the_results": {"doubts": ["A lower candidate was set aside, since its grains had distorted to their middles or its relaxation hadn't ended."]}, "run_times": ["r²SCAN relaxation between two leads, in our DFT code (110 atoms): 19 s on one H200.", "r²SCAN relaxation of a bicrystal and its third vector, in our DFT code, 2 runs (216 atoms): 43 to 321 s each on 32 vCPUs (AMD EPYC).", "r²SCAN relaxation between two leads, in our DFT code, in which at least one calculation stopped for want of memory: 681 s on 32 vCPUs (AMD EPYC 9755).", "r²SCAN relaxation between two leads, in our DFT code, 2 runs (110 to 330 atoms): 256 to 2,603 s each on 32 vCPUs (AMD EPYC 9755, Intel Xeon).", "r²SCAN transmission in our DFT code, 2 runs (158 to 474 atoms): 115 to 560 s each on one H100.", "PBEsol transmission in our DFT code, 2 runs (158 to 474 atoms): 118 to 466 s each on one H100.", "LAK transmission in our DFT code, 2 runs (158 to 474 atoms): 155 to 761 s each on one H100.", "r²SCAN relaxation of a bicrystal and its third vector, in our DFT code, 2 runs (72 atoms): 71 to 628 s each on 16 vCPUs (Intel Xeon).", "r²SCAN transmission in our DFT code (158 atoms): 2,628 s on 32 vCPUs (AMD EPYC 9755).", "PBEsol transmission in our DFT code (158 atoms): 2,616 s on 32 vCPUs (AMD EPYC).", "LAK transmission in our DFT code (158 atoms): 2,830 s on 32 vCPUs (AMD EPYC 9755)."]}